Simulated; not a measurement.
{"formula": "KIn2UBr8", "space_group": "P2/m", "property": "magnetic ground state among collinear orders", "method": {"name": "r²SCAN+rVV10", "program": "dft", "known_error": "On compounds of Ce, Yb and the actinides in our tests, it told rightly whether a magnet has a net moment or is an antiferromagnet in 29 of 41, and gave moments to 30 of 43 that have no magnetic order. Its competing phases and elements may have used any of our builds. Put on one zero, their energies agreed within 0.13 meV per atom in nine of ten, but about one magnetic run in fifty ended in another state."}, "notes": ["The moments are spins alone, and a site's is that within a sphere whose radius is about 0.4 of its atom's shortest bond.", "A label such as Br1 counts that element's sites, in the structure's order.", "A partly filled 5f shell has several states in r²SCAN, and a calculation can end in one that is up to 0.1 eV per atom above the lowest, with another gap and another ranking of the magnetic orders.", "The moments on uranium are the spins alone, without the orbital moment, which opposes the spin and is usually as large or larger. The real moments on uranium, and their order, may be quite different, or they may vanish.", "r²SCAN puts the filled 5f levels of uranium too high and the empty ones too low, so the real gap may be much wider than r²SCAN's, as it was by 1.5 to 2 eV in our tests of three dioxides."], "caution": "Some of these results are doubtful; see the notes after them.", "structure": {"cell": {"a": 6.655, "b": 9.094, "c": 7.17, "beta": 89.48}, "sites": [["K", "1a", 0, 0, 0], ["In", "2l", 0.5, 0.242, 0.5], ["U", "1b", 0, 0.5, 0], ["Br", "2m", 0.2737, 0, 0.3657], ["Br", "2n", 0.22, 0.5, 0.3253], ["Br", "4o", 0.2539, 0.2795, 0.8572]], "relaxed_in": "r²SCAN+rVV10", "starting_structure": "a calculated one from the Alexandria database"}, "values": {"magnetic_order": "antiferromagnetic", "kind_of_order_is_decided_in_this_method": true, "net_moment_μB_per_formula_unit": 0.0, "site_moments_μB": {"In": [0.12, -0.12], "U": [2.03, -2.03], "Br1": [0.08, -0.08], "Br3": [0.03, -0.03]}, "list_of_orders": [{"order": "the ground state's order (spins opposed in all of the U–U pairs at 6.66 Å, all at 7.14 Å and none at 9.14 Å)", "energy_meV_per_magnetic_atom": -17.3}, {"order": "spins opposed in none of the U–U pairs at 6.66 Å, all at 7.14 Å and none at 9.14 Å", "energy_meV_per_magnetic_atom": -10.9}, {"order": "spins opposed in none of the U–U pairs at 6.66 Å, all at 7.14 Å and all at 9.14 Å", "energy_meV_per_magnetic_atom": -7.4}, {"order": "spins opposed in none of the U–U pairs at 6.66 Å, none at 7.14 Å and all at 9.14 Å", "energy_meV_per_magnetic_atom": -6.3}, {"order": "parallel spins", "energy_meV_per_magnetic_atom": 0}]}, "ground_state": {"method": "r²SCAN+rVV10", "program": "dft", "energy_above_hull_meV_per_atom": 136}, "notes_on_the_results": {"notes": ["By their coarse meshes of k-points, the list's energies can be several meV off.", "The crystal's strongest bonds, judged by their lengths, formed layers before its relaxation, and now form a three-dimensional network.", "Spins are opposed in all of the U–U pairs at 6.65 Å and in all at 7.17 Å. The spins form alternating (101) layers, 4.9 Å apart. With its spins parallel, the net moment is 2.93 μB per formula unit, which counts the spin outside the spheres too.", "This is the lowest state found from 13 collinear starts. The list's distances and energies, per U, are from rougher runs with fewer k-points, on the structure relaxed from parallel spins. With the two compared states relaxed and with the full k-points, this state lies 12.3 meV per U below parallel spins. The list leaves out further states, from −5.9 up.", "Its bands and formation energy have no values with spin–orbit coupling, since the further runs for that didn't find the crystal's gap again, even without the coupling.", "The sizes of their spin moments in μB with the coupling, and in brackets without it, are: U 1.88 (2.07)."]}}